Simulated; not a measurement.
{"formula": "Pd4AuZn3", "space_group": "P4/mmm", "property": "plasma frequency and Fermi velocity", "method": {"name": "r²SCAN", "program": "The DFT code and BoltzTraP2 26.3.1", "known_error": "In our tests on 28 metals, its plasma frequencies missed the measured ones by 13% in the median and were mostly too high, most of all in the magnets Fe and FeSn, at 1.7 and 2.6 times the measured."}, "notes": ["BoltzTraP2 interpolated the bands from 405 irreducible k-points. The sums over the Fermi surface are at 300 K, without spin–orbit coupling. The plasma frequency is Drude's, unscreened. All electrons are taken to have one mean free path λ, which isn't calculated. Correlations that make electrons heavier are left out."], "values": {"plasma_frequency_eV": 6.24, "rms_fermi_velocity_1e5_m_per_s": 9.23, "resistivity_times_mean_free_path_1e-16_ohm_m2": 12.6, "lowest_plasma_frequency_eV": 5.57, "highest_plasma_frequency_eV": 7.4, "resistivity_times_mean_free_path_along_best_axis_1e-16_ohm_m2": 8.77, "resistivity_times_mean_free_path_along_worst_axis_1e-16_ohm_m2": 16.1}, "structure": {"cell": {"a": 4.088, "c": 6.972}, "sites": [["Pd", "4i", 0, 0.5, 0.268], ["Au", "1a", 0, 0, 0], ["Zn", "1b", 0, 0, 0.5], ["Zn", "1c", 0.5, 0.5, 0], ["Zn", "1d", 0.5, 0.5, 0.5]], "relaxed_in": "r²SCAN", "starting_structure": "a calculated one from the Alexandria database"}, "ground_state": {"method": "r²SCAN", "program": "dft", "energy_above_hull_meV_per_atom": 5, "magnetic_order": "none"}, "notes_on_the_results": {"notes": ["The plasma frequency is 5.57 eV in the ab plane and 7.40 along c, with a root mean square of 6.24. On their own k-mesh, these sums have 0.25 states per eV and atom at the Fermi level.", "The resistivity times λ is 16.1 × 10⁻¹⁶ Ω m² in the ab plane and 8.77 along c, with a harmonic mean of 12.6."]}, "run_times": {"this_property": ["r²SCAN single point with band energies, 2 runs (8 atoms, 384 k-points): 16 s (bands at 75 k-points) and 18 s (bands at 175 k-points) on 4 vCPUs (AMD EPYC).", "r²SCAN single point with band energies, 3 runs (8 atoms, 384 k-points): from 10 s (bands at 405 k-points) to 14 s (bands at 320 k-points) on 16 vCPUs (AMD EPYC), summing to 34 s.", "BoltzTraP2, band interpolation and Boltzmann transport, 3 runs (8 atoms, 5 bands): from 13 s (75 irreducible k-points) to 18 s (405 irreducible k-points) on 4 vCPUs (AMD EPYC), summing to 44 s.", "Together these used 14 vCPU-minutes."]}}